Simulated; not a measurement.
{"formula": "Sr2SnS4", "space_group": "Ama2", "property": "vacancy", "of": {"defect": "S vacancy", "site": ["S", "8c", 0.0546, 0.2742, 0.1646], "charge": 0}, "method": {"name": "r²SCAN+rVV10 supercell, relaxed in a fixed cell", "program": "dft", "known_error": "In 25 pure metals the vacancy's energy was 0.3 eV from the measured one on average and up to 1.1 eV off, and five vacancies other than O's in compounds with a gap were 0.2 to 1.1 eV too low; no alloy or metallic compound was checked, and of magnetic compounds only two oxides, whose O vacancies were 0.3 and 0.9 eV too high."}, "notes": ["It is in a supercell of 84 atoms that repeats every 10.3 Å.", "In the compound the chemical potential of S is at most its element's, and wherever it is lower, the vacancy costs less by as much.", "Only the neutral defect was calculated, though in a crystal with a gap a charged one may cost less.", "An element's sites are numbered in the order in which the structure lists them.", "The values leave out spin–orbit coupling.", "The remaining notes are on the crystal's structure and ground state.", "The gap in r²SCAN+rVV10 is typically 20 to 30% too narrow, by our tests."], "structure": {"cell": {"a": 9.981, "b": 10.312, "c": 7.269}, "sites": [["Sr", "4a", 0, 0, 0], ["Sr", "4b", 0.25, 0.1912, 0.4607], ["Sn", "4b", 0.25, 0.2773, 0.9725], ["S", "4b", 0.25, 0.0701, 0.8145], ["S", "4b", 0.25, 0.4396, 0.7378], ["S", "8c", 0.0546, 0.2742, 0.1646]], "relaxed_in": "r²SCAN+rVV10", "starting_structure": "a measured one from the Crystallography Open Database"}, "values": {"formation_energy_with_its_atom_put_in_its_element_eV": 1.87, "the_same_with_no_atom_moved_eV": 2.75, "element_as": "orthorhombic S₈ (space group Fddd)", "change_of_net_moment_muB": 0.0}, "ground_state": {"method": "r²SCAN+rVV10", "program": "dft", "energy_above_hull_meV_per_atom": 20, "magnetic_order": "none"}, "notes_on_the_results": {"notes": ["Of the sites that DFT relaxed, the cheapest is S3.", "Relaxing moves the nearest atom, Sn, by 0.40 Å inwards.", "The crystal's gap in r²SCAN+rVV10 is 3.03 eV, and the vacancy leaves 2.0 electrons in it, about 0.7 eV above the valence band.", "A learned potential (PET-OMat) gave DFT its first guesses, and found no other low minimum by pushing the atoms around this vacancy. From the undistorted crystal, DFT reached the same energy. Also relaxed: S1, 0.01 eV higher (its largest move is Sn's 0.44 Å and its highest filled level lies about 0.6 eV above the valence band); S2, 0.17 eV higher (its largest move is Sn's 0.43 Å and its highest filled level lies about 0.6 eV above the valence band)."]}, "run_times": {"this_property": ["The learned potential PET-OMat, relaxations of a supercell with a vacancy (83 atoms, 3 defect positions): 43 s on 16 vCPUs (AMD EPYC).", "r²SCAN+rVV10 relaxation in a fixed cell, 7 runs (3 k-points): from 28 s (83 atoms, 7 steps) to 68 s (83 atoms, 9 steps) on 16 vCPUs, summing to 5.0 min.", "r²SCAN+rVV10 single point, 17 runs (83 atoms): from 25 s (3 k-points) to 98 s (12 k-points) on 16 vCPUs (Intel Xeon), summing to 13 min.", "r²SCAN+rVV10 single point, 2 runs (14 atoms): 10 s (18 k-points) and 39 s (72 k-points) on 4 vCPUs (Intel Xeon).", "Together these used 4.9 vCPU-hours.", "Its runs, timed or not, include those on the perfect crystal, but not any shared ones behind its element's energy."]}}